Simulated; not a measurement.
{"material": "amorphous Sn₇₁W₁₆Mg₁₃ oxide", "nominal_atomic_percent": {"Mg": 4.29, "O": 67.0, "Sn": 23.43, "W": 5.28}, "how_its_cells_were_made": "The learned potential PET-MAD-S 1.6 cooled 6 melts of about 99 atoms (starting temperature 3200 to 3600 K) at 69 to 79 K/ps, with its pressure corrected to DFT's, to 45% of their starting temperature, and then to 300 K in a few ps. VASP, in r²SCAN+rVV10 without spin, then relaxed each glass's atoms and volume at 0 K. Springs kept the hot anions from pairing. So fast a quench leaves more disorder than a real glass has, and the composition may really crystallise or unmix.", "cell": "Number 3 of 6. One cell's values scatter about the glass's.", "atoms_in_the_cell": {"Mg": 5, "O": 66, "Sn": 23, "W": 5}, "structure": {"method": "A learned potential's quench, last relaxed in r²SCAN+rVV10 by our DFT code.", "cubic_cell_side_angstrom": 10.88, "positions_angstrom": {"Mg": [[6.89, 10.42, 4.5], [0.18, 9.24, 0.28], [4.42, 5.95, 5.15], [9.64, 4.95, 4.57], [5.94, 8.4, 9.55]], "O": [[4.82, 2.33, 5.21], [0.24, 6.1, 3.64], [3.34, 3.37, 2.81], [10.35, 2.19, 6.9], [3.05, 6.21, 9.9], [10.02, 9.63, 8.35], [3.61, 10.55, 5.22], [1.56, 8.32, 4.0], [2.09, 2.12, 5.03], [0.09, 9.99, 2.1], [6.81, 2.3, 6.98], [8.37, 10.32, 6.03], [3.73, 0.79, 2.78], [1.25, 1.72, 2.0], [7.39, 9.33, 8.55], [9.91, 1.05, 3.44], [6.42, 5.4, 1.14], [9.15, 8.79, 10.77], [2.51, 5.43, 4.91], [5.93, 0.88, 9.03], [8.4, 3.67, 5.37], [3.78, 8.74, 2.09], [7.11, 2.98, 10.27], [8.16, 6.41, 4.76], [4.33, 9.2, 10.24], [0.93, 4.83, 9.03], [5.5, 7.57, 7.61], [8.84, 4.85, 2.72], [3.87, 3.06, 8.36], [9.75, 2.55, 1.0], [2.99, 0.25, 0.29], [1.52, 8.76, 9.83], [8.51, 0.35, 1.28], [9.45, 5.22, 0.02], [6.66, 9.72, 0.17], [5.41, 1.18, 0.89], [0.57, 7.46, 1.14], [2.89, 5.82, 2.15], [3.71, 9.52, 7.67], [7.4, 6.95, 9.61], [10.4, 8.18, 5.52], [0.65, 4.69, 1.54], [0.11, 3.52, 4.13], [6.4, 8.46, 5.26], [5.88, 4.91, 8.98], [5.26, 6.24, 3.36], [3.87, 7.86, 5.35], [8.3, 7.32, 1.92], [10.25, 2.8, 9.25], [8.35, 4.69, 8.27], [8.54, 0.85, 9.03], [8.37, 7.33, 7.29], [5.75, 10.59, 6.33], [5.92, 4.91, 6.09], [6.23, 9.84, 2.71], [1.96, 7.18, 7.17], [10.29, 7.04, 9.01], [1.94, 2.94, 10.66], [7.16, 1.49, 4.4], [8.77, 9.31, 3.67], [1.59, 0.57, 8.42], [0.6, 10.82, 5.36], [6.27, 3.91, 3.51], [10.65, 5.33, 6.26], [10.85, 0.32, 10.78], [4.29, 3.71, 0.37]], "Sn": [[10.79, 9.57, 4.07], [1.42, 6.94, 9.0], [7.93, 9.31, 1.73], [7.28, 0.23, 7.52], [2.24, 7.67, 2.25], [5.82, 2.88, 8.62], [1.66, 4.49, 3.33], [10.06, 6.14, 1.8], [8.39, 8.27, 5.52], [7.21, 5.94, 3.06], [3.07, 4.28, 9.64], [0.06, 1.78, 5.05], [1.06, 6.8, 5.48], [2.83, 10.2, 9.36], [10.56, 0.81, 8.77], [10.19, 4.11, 7.7], [6.88, 5.98, 7.5], [7.52, 5.01, 10.34], [3.25, 2.02, 1.14], [0.07, 3.78, 10.79], [4.68, 4.8, 2.04], [7.17, 0.94, 10.72], [4.8, 10.13, 1.17]], "W": [[8.97, 8.33, 9.0], [4.85, 8.88, 6.41], [6.77, 3.05, 5.08], [10.49, 1.05, 1.67], [3.57, 1.26, 4.54]]}}, "density": {"method": "The volume that VASP's r²SCAN+rVV10 gave after the learned potential's quench.", "known_error": "It was 4% from the measured density (root mean square) in 45 oxide glasses and dense films.", "g_per_cm3": 6.22}, "thermal_conductivity": {"method": "Calculated by the harmonic theory of Allen and Feldman, in r²SCAN+rVV10 without spin, by our plane-wave PAW DFT code. That relaxed the cell's atoms again at its volume, to 0.003 eV/Å, and found its force constants by perturbation theory, at 500 eV and Γ. They were interpolated to 4×4×4 wavevectors, with the long-ranged forces of the Born charges. A mode's diffusivity sums its couplings to the others by the heat flux, and we gave that sum's delta function a Gaussian's standard deviation of 1.2 meV, which is four spacings of the lower half of the modes. The modes have Bose–Einstein statistics, and the structure is frozen at every temperature. Anharmonicity, the long free paths of sound waves, any electrons' heat and a film's interfaces are left out.", "known_error": "It usually reads low, and it failed its check on films. For about 55 bulk oxide glasses at room temperature, it gave a median 0.8 of the measured value, and 0.65 to 1.1 for eight in ten. About a quarter of those were measured as diffusivities, which we multiplied by our own heat capacities. For 19 oxide and nitride films the median was 0.8 too, but that range was 0.5 to 1.6, and it predicted the changes between one laboratory's films no better than assuming none. In–Zn and In–Ga–Zn oxides read 0.45 to 0.75, and no oxide of Hf or Zr could be checked. Other temperatures are nearly unchecked, and the cold values can be much lower still, as Si₃N₄'s was at 100 K.", "at_300_k_w_per_m_k": 0.689, "along_x_y_and_z_at_300_k_w_per_m_k": [0.683, 0.722, 0.663], "by_temperature_w_per_m_k": {"100 K": 0.361, "150 K": 0.486, "200 K": 0.576, "250 K": 0.642, "300 K": 0.689, "400 K": 0.75, "500 K": 0.784, "600 K": 0.805}}, "dielectric_response": {"method": "Perturbation theory in r²SCAN+rVV10 by our DFT code, on a shifted 2×2×2 mesh, with the ions' part from the harmonic modes at Γ. One soft mode can dominate that part in a cell.", "known_error": "These weren't themselves checked against measurements. In 356 oxide cells both constants were a median 2% above those of a method in VASP, whose static constant erred by about 25% against measured oxides. That one was 1.6 to 1.8 times too high for five of nine films with much La or Zr, and only 0.4 to 0.6 of the four highest measured constants, those of Nb₂O₅, SrTa₂O₆, LaLuO₃ and a bismuth borate.", "electronic_dielectric_constant": 4.06, "static_dielectric_constant": 15.5, "mean_born_charges_e": {"Mg": 2.12, "O": -2.05, "Sn": 4.15, "W": 5.91}}, "run_times": ["r²SCAN+rVV10 relaxation, perturbation theory with a field and Allen–Feldman sums in our DFT code (99 atoms): 525 s on 16 vCPUs (AMD EPYC)."]}